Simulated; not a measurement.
{"formula": "Sc2BC2", "space_group": "I4/mmm", "property": "relaxed structure and formation energy", "method": {"name": "r²SCAN", "program": "dft", "known_error": "On alloys and other crystals with few anions or none in our tests, it missed measured formation enthalpies by 0.05 eV per atom and volumes by 1.5% on average."}, "notes": ["A learned potential took the relaxation's first steps, and DFT finished it. No distortion of lower symmetry was looked for, except any that an order of spins or orbitals brings, so the crystal may be unstable against one.", "The hull is built from a list of measured and predicted phases of these elements, in the same method. Most of those were relaxed by a learned potential and then loosely by DFT, which in a few left the potential's cell as it was.", "In our tests the cohesive energies of 22 transition metals missed by 0.4 eV per atom on average, and a compound carries its elements' errors in proportion.", "The states at the Fermi level are averaged over about 0.1 eV.", "Our list of phases has no other structure of this formula, so none was compared."], "structure": {"cell": {"a": 3.334, "c": 10.655}, "sites": [["Sc", "4e", 0, 0, 0.3476], ["B", "2a", 0, 0, 0], ["C", "4e", 0, 0, 0.1386]], "relaxed_in": "r²SCAN", "before_relaxation": {"source": "a calculated one from the Materials Project", "space_group": "I4/mmm", "cell": {"a": 3.34, "c": 10.669}, "sites": [["Sc", "4e", 0, 0, 0.3477], ["B", "2a", 0, 0, 0], ["C", "4e", 0, 0, 0.1385]]}}, "values": {"formation_energy_eV_per_atom": -0.705, "energy_above_hull_meV_per_atom": 0, "cohesive_energy_eV_per_atom": 6.6, "band_gap_eV": 0.0, "states_at_fermi_level_per_eV_per_atom": 0.35, "unenhanced_sommerfeld_coefficient_mJ_per_K2_per_mol_of_atoms": 0.82, "density_g_per_cm3": 3.5, "volume_Å3_per_atom": 11.84, "magnetic_order": "none", "dimensions_of_bonding": 3, "is_polar": false, "nearest_neighbours_Å": {"B–C": 1.48, "Sc–C": 2.23}, "neighbours": {"Sc": "5 C (1 at 2.23 and 4 at 2.36 Å), 4 B at 2.86 Å and 9 Sc (4 at 3.14, 1 at 3.25 and 4 at 3.33 Å)", "B": "2 C at 1.48 Å (180° apart)", "C": "1 B at 1.48 Å and 5 Sc (1 at 2.23 and 4 at 2.36 Å)"}, "lowest_mixture_of_other_formulas": [{"formula": "Sc3BC3", "space_group": "P4/mmm", "share_of_atoms": 0.8, "formation_energy_eV_per_atom": -0.679, "structure_is_by_analogy": true}, {"formula": "Sc2B3C", "space_group": "Fmmm", "share_of_atoms": 0.171, "formation_energy_eV_per_atom": -0.821, "structure_is_from": "our own calculations"}, {"formula": "C", "share_of_atoms": 0.029}], "energy_above_that_mixture_meV_per_atom": -21}, "notes_on_the_results": {"notes": ["The formation energy is relative to hcp Sc (ferromagnetic in r²SCAN, unlike the real metal; the moments lower it by about 40 meV per atom), α-rhombohedral B and graphite.", "The relaxed crystal is itself among the listed phases, one from the Materials Project, and the Materials Project or the COD lists a sample in its space group.", "No lower state came from starting with parallel or opposed spins."]}, "run_times": {"relaxation_and_ground_state": ["r²SCAN single point, 11 runs: from 3 s (5 atoms, 512 k-points, light settings) to 15 s (5 atoms, 512 k-points, spin-polarised, light settings) on 4 vCPUs, summing to 89 s.", "r²SCAN relaxation (5 atoms, 800 k-points, 7 steps): 11 s on 4 vCPUs (AMD EPYC).", "r²SCAN single point with band energies (5 atoms, 800 k-points, bands at 348 k-points): 9 s on 4 vCPUs (Intel Xeon).", "Together these used 7.3 vCPU-minutes."]}}